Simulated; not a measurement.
{"material": "amorphous Si₀.₉La₀.₁O₁.₁₉N₀.₅₁ on GaN", "family": "amorphous insulators on GaN and silicon carbide", "design": {"channel": "GaN", "host": "Si", "guest": "La", "share": 0.1, "nitrogen": 0.3}, "what": "one periodic stack of amorphous Si₀.₉La₀.₁O₁.₁₉N₀.₅₁ and GaN(0001), with two interfaces", "formula": "Ga120La5H18N147O62Si43", "method": "Quenched from the melt with the learned potential PET-MAD, and partly relaxed in r²SCAN with the channel's inner planes held. The barriers use this stack's line-up, HSE06 edges for the channel, and dielectric-dependent PBE0 edges for the vibrating glass. The channel is two mirrored halves, whose backs are capped with hydrogen and face each other across a gap.", "check_against_measurements": {"summary": "Barriers for holes were compared with 18 photoemission values from three groups, mostly of simple oxides on GaN. A change of insulator within one group's values was 0.63 eV off, against 1.03 eV for predicting no change, but among the metal oxides alone it was hardly better than predicting no change. Barriers for electrons failed the same check (1.6 eV off, no better than no change), and oxynitrides, the interface's own dipole and the other properties are unchecked.", "properties": {"barrier for holes": {"bar": "missed, with an error in a change of 0.63 eV, where 0.5 was allowed and predicting no change gives 1.03", "least_change_taken_as_resolved": "0.65 eV"}}, "failed": {"barrier for electrons": "an error in a change of 1.63 eV, against a bar of 0.50 and 1.60 for predicting no change"}}, "known_limit": "Against 12 measured cases on GaN and SiC, ten of this method's conduction edges were within about 0.8 eV, as often high as low. MgO's was about 3 eV too low, and that of an oxide of Al and Ti 1.5 eV too high. So a change in the barrier for electrons between insulators was no better than predicting none.", "caveats": ["By our own rule, a cell is partly crystallised if its cations' strongest Bragg peak is over half a perfect crystal's. Glassy ones have 0.15 to 0.4 of it, and some lie between.", "The hybrid's gaps of these glasses can miss those of real films by about 2 eV either way. Silica's is 9.9 eV against a measured 8.9 (Afanas'ev and Stesmans, 2000), and MgO's barriers on GaN are 2.3 eV for holes and 0.1 for electrons, against a measured 1.2 and 2.8 (Supardan and colleagues, 2019)."], "against_photoemission": "This very pair wasn't compared. In the check's SiO₂ on GaN, the barrier for holes is within 0.1 eV of the median of 2 series of measurements (whose values span 1.2 eV). Nitrogen moves the valence edge, and this design may miss by another amount.", "quench_ps": 13.8, "partly_crystallised": false, "strongest_bragg_peak_of_the_cations": 0.238, "barriers_ev": {"electrons": 3.656, "holes": -0.274}, "r2scan_gap_at_one_k_point_ev": 0.49, "largest_force_left_ev_angstrom": 0.044, "structure_from_learned_potential": {"lattice_angstrom": [[9.567, 5.524, 0.0], [-9.567, 5.524, 0.0], [0.0, 0.0, 47.822]], "sites_fractional": [["Ga", 0.0065, 0.5002, 0.5846], ["Ga", 0.1705, 0.8342, 0.5833], ["Ga", 0.002, 0.9932, 0.5838], ["Ga", 0.1647, 0.3323, 0.5872], ["Ga", 0.3328, 0.6658, 0.5847], ["Ga", 0.3368, 0.1788, 0.5908], ["Ga", 0.4965, 0.5003, 0.5888], ["Ga", 0.6644, 0.83, 0.5834], ["Ga", 0.5028, 0.0012, 0.5882], ["Ga", 0.6731, 0.3372, 0.5874], ["Ga", 0.8349, 0.6609, 0.5836], ["Ga", 0.8329, 0.162, 0.5841], ["N", 0.17, 0.6687, 0.5712], ["N", 0.338, 0.0081, 0.5762], ["N", 0.1675, 0.1633, 0.5735], ["N", 0.3324, 0.4989, 0.5723], ["N", 0.5002, 0.8356, 0.5722], ["N", 0.5053, 0.3379, 0.5749], ["N", 0.6673, 0.6635, 0.5741], ["N", 0.8349, 0.9938, 0.5719], ["N", 0.6667, 0.1677, 0.5737], ["N", 0.8374, 0.4981, 0.5717], ["N", 0.0009, 0.8275, 0.5714], ["N", 0.9983, 0.3296, 0.5726], ["Ga", 0.1672, 0.6665, 0.5311], ["Ga", 0.3353, 0.0031, 0.5332], ["Ga", 0.1681, 0.1671, 0.5327], ["Ga", 0.3333, 0.4995, 0.5322], ["Ga", 0.4992, 0.8339, 0.5317], ["Ga", 0.5005, 0.334, 0.5335], ["Ga", 0.6656, 0.665, 0.5322], ["Ga", 0.8338, 0.9992, 0.5313], ["Ga", 0.6662, 0.1671, 0.5325], ["Ga", 0.8335, 0.4989, 0.5315], ["Ga", 0.0, 0.8326, 0.531], ["Ga", 0.0007, 0.333, 0.532], ["N", 0.0, 0.5, 0.519], ["N", 0.1667, 0.8333, 0.519], ["N", 0.0, 0.0, 0.519], ["N", 0.1667, 0.3333, 0.519], ["N", 0.3333, 0.6667, 0.519], ["N", 0.3333, 0.1667, 0.519], ["N", 0.5, 0.5, 0.519], ["N", 0.6667, 0.8333, 0.519], ["N", 0.5, 0.0, 0.519], ["N", 0.6667, 0.3333, 0.519], ["N", 0.8333, 0.6667, 0.519], ["N", 0.8333, 0.1667, 0.519], ["Ga", 0.0, 0.5, 0.4781], ["Ga", 0.1667, 0.8333, 0.4781], ["Ga", 0.0, 0.0, 0.4781], ["Ga", 0.1667, 0.3333, 0.4781], ["Ga", 0.3333, 0.6667, 0.4781], ["Ga", 0.3333, 0.1667, 0.4781], ["Ga", 0.5, 0.5, 0.4781], ["Ga", 0.6667, 0.8333, 0.4781], ["Ga", 0.5, 0.0, 0.4781], ["Ga", 0.6667, 0.3333, 0.4781], ["Ga", 0.8333, 0.6667, 0.4781], ["Ga", 0.8333, 0.1667, 0.4781], ["N", 0.1667, 0.6667, 0.4647], ["N", 0.3333, 1.0, 0.4647], ["N", 0.1667, 0.1667, 0.4647], ["N", 0.3333, 0.5, 0.4647], ["N", 0.5, 0.8333, 0.4647], ["N", 0.5, 0.3333, 0.4647], ["N", 0.6667, 0.6667, 0.4647], ["N", 0.8333, 1.0, 0.4647], ["N", 0.6667, 0.1667, 0.4647], ["N", 0.8333, 0.5, 0.4647], ["N", 0.0, 0.8333, 0.4647], ["N", 1.0, 0.3333, 0.4647], ["Ga", 0.1667, 0.6667, 0.4238], ["Ga", 0.3333, 1.0, 0.4238], ["Ga", 0.1667, 0.1667, 0.4238], ["Ga", 0.3333, 0.5, 0.4238], ["Ga", 0.5, 0.8333, 0.4238], ["Ga", 0.5, 0.3333, 0.4238], ["Ga", 0.6667, 0.6667, 0.4238], ["Ga", 0.8333, 1.0, 0.4238], ["Ga", 0.6667, 0.1667, 0.4238], ["Ga", 0.8333, 0.5, 0.4238], ["Ga", 0.0, 0.8333, 0.4238], ["Ga", 1.0, 0.3333, 0.4238], ["N", 0.0, 0.5, 0.4104], ["N", 0.1667, 0.8333, 0.4104], ["N", 0.0, 0.0, 0.4104], ["N", 0.1667, 0.3333, 0.4104], ["N", 0.3333, 0.6667, 0.4104], ["N", 0.3333, 0.1667, 0.4104], ["N", 0.5, 0.5, 0.4104], ["N", 0.6667, 0.8333, 0.4104], ["N", 0.5, 0.0, 0.4104], ["N", 0.6667, 0.3333, 0.4104], ["N", 0.8333, 0.6667, 0.4104], ["N", 0.8333, 0.1667, 0.4104], ["Ga", 0.0, 0.5, 0.3695], ["Ga", 0.1667, 0.8333, 0.3695], ["Ga", 0.0, 0.0, 0.3695], ["Ga", 0.1667, 0.3333, 0.3695], ["Ga", 0.3333, 0.6667, 0.3695], ["Ga", 0.3333, 0.1667, 0.3695], ["Ga", 0.5, 0.5, 0.3695], ["Ga", 0.6667, 0.8333, 0.3695], ["Ga", 0.5, 0.0, 0.3695], ["Ga", 0.6667, 0.3333, 0.3695], ["Ga", 0.8333, 0.6667, 0.3695], ["Ga", 0.8333, 0.1667, 0.3695], ["N", 0.1667, 0.6667, 0.3561], ["N", 0.3333, 1.0, 0.3561], ["N", 0.1667, 0.1667, 0.3561], ["N", 0.3333, 0.5, 0.3561], ["N", 0.5, 0.8333, 0.3561], ["N", 0.5, 0.3333, 0.3561], ["N", 0.6667, 0.6667, 0.3561], ["N", 0.8333, 1.0, 0.3561], ["N", 0.6667, 0.1667, 0.3561], ["N", 0.8333, 0.5, 0.3561], ["N", 0.0, 0.8333, 0.3561], ["N", 1.0, 0.3333, 0.3561], ["H", 0.3333, 1.0, 0.3348], ["H", 0.1667, 0.1667, 0.3348], ["H", 0.3333, 0.5, 0.3348], ["H", 0.5, 0.8333, 0.3348], ["H", 0.6667, 0.6667, 0.3348], ["H", 0.6667, 0.1667, 0.3348], ["H", 0.8333, 0.5, 0.3348], ["H", 0.0, 0.8333, 0.3348], ["H", 1.0, 0.3333, 0.3348], ["Ga", 0.9961, 0.499, 0.9977], ["Ga", 0.159, 0.8289, 0.0001], ["Ga", 0.004, 0.0174, 0.0005], ["Ga", 0.1733, 0.3379, 0.9941], ["Ga", 0.3314, 0.6727, 0.0004], ["Ga", 0.3347, 0.1713, 0.0041], ["Ga", 0.5019, 0.5124, 0.0009], ["Ga", 0.6739, 0.8421, 0.0009], ["Ga", 0.5067, 0.0075, 0.0057], ["Ga", 0.6667, 0.3393, 0.9986], ["Ga", 0.8309, 0.6688, 0.0026], ["Ga", 0.8395, 0.1748, 0.9975], ["N", 0.1625, 0.6672, 0.0136], ["N", 0.3324, 0.0002, 0.0107], ["N", 0.1761, 0.1784, 0.0145], ["N", 0.3346, 0.5069, 0.0132], ["N", 0.503, 0.8388, 0.0133], ["N", 0.5002, 0.3413, 0.0119], ["N", 0.6664, 0.6721, 0.0151], ["N", 0.836, 0.0104, 0.0138], ["N", 0.6709, 0.1731, 0.0139], ["N", 0.8324, 0.5012, 0.0145], ["N", 0.0021, 0.8447, 0.0124], ["N", 0.0093, 0.339, 0.0112], ["Ga", 0.1652, 0.665, 0.0543], ["Ga", 0.332, 0.999, 0.0552], ["Ga", 0.1671, 0.1694, 0.0549], ["Ga", 0.3323, 0.4996, 0.0538], ["Ga", 0.5004, 0.8321, 0.0549], ["Ga", 0.502, 0.336, 0.0544], ["Ga", 0.6665, 0.667, 0.0552], ["Ga", 0.8337, 0.0022, 0.0544], ["Ga", 0.67, 0.1693, 0.0548], ["Ga", 0.8341, 0.4997, 0.0545], ["Ga", 0.0001, 0.8352, 0.0542], ["Ga", 0.0025, 0.3347, 0.0527], ["N", 0.0, 0.5, 0.0677], ["N", 0.1667, 0.8333, 0.0677], ["N", 0.0, 0.0, 0.0677], ["N", 0.1667, 0.3333, 0.0677], ["N", 0.3333, 0.6667, 0.0677], ["N", 0.3333, 0.1667, 0.0677], ["N", 0.5, 0.5, 0.0677], ["N", 0.6667, 0.8333, 0.0677], ["N", 0.5, 0.0, 0.0677], ["N", 0.6667, 0.3333, 0.0677], ["N", 0.8333, 0.6667, 0.0677], ["N", 0.8333, 0.1667, 0.0677], ["Ga", 0.0, 0.5, 0.1086], ["Ga", 0.1667, 0.8333, 0.1086], ["Ga", 0.0, 0.0, 0.1086], ["Ga", 0.1667, 0.3333, 0.1086], ["Ga", 0.3333, 0.6667, 0.1086], ["Ga", 0.3333, 0.1667, 0.1086], ["Ga", 0.5, 0.5, 0.1086], ["Ga", 0.6667, 0.8333, 0.1086], ["Ga", 0.5, 0.0, 0.1086], ["Ga", 0.6667, 0.3333, 0.1086], ["Ga", 0.8333, 0.6667, 0.1086], ["Ga", 0.8333, 0.1667, 0.1086], ["N", 0.1667, 0.6667, 0.122], ["N", 0.3333, 1.0, 0.122], ["N", 0.1667, 0.1667, 0.122], ["N", 0.3333, 0.5, 0.122], ["N", 0.5, 0.8333, 0.122], ["N", 0.5, 0.3333, 0.122], ["N", 0.6667, 0.6667, 0.122], ["N", 0.8333, 1.0, 0.122], ["N", 0.6667, 0.1667, 0.122], ["N", 0.8333, 0.5, 0.122], ["N", 0.0, 0.8333, 0.122], ["N", 1.0, 0.3333, 0.122], ["Ga", 0.1667, 0.6667, 0.1629], ["Ga", 0.3333, 1.0, 0.1629], ["Ga", 0.1667, 0.1667, 0.1629], ["Ga", 0.3333, 0.5, 0.1629], ["Ga", 0.5, 0.8333, 0.1629], ["Ga", 0.5, 0.3333, 0.1629], ["Ga", 0.6667, 0.6667, 0.1629], ["Ga", 0.8333, 1.0, 0.1629], ["Ga", 0.6667, 0.1667, 0.1629], ["Ga", 0.8333, 0.5, 0.1629], ["Ga", 0.0, 0.8333, 0.1629], ["Ga", 1.0, 0.3333, 0.1629], ["N", 0.0, 0.5, 0.1763], ["N", 0.1667, 0.8333, 0.1763], ["N", 0.0, 0.0, 0.1763], ["N", 0.1667, 0.3333, 0.1763], ["N", 0.3333, 0.6667, 0.1763], ["N", 0.3333, 0.1667, 0.1763], ["N", 0.5, 0.5, 0.1763], ["N", 0.6667, 0.8333, 0.1763], ["N", 0.5, 0.0, 0.1763], ["N", 0.6667, 0.3333, 0.1763], ["N", 0.8333, 0.6667, 0.1763], ["N", 0.8333, 0.1667, 0.1763], ["Ga", 0.0, 0.5, 0.2172], ["Ga", 0.1667, 0.8333, 0.2172], ["Ga", 0.0, 0.0, 0.2172], ["Ga", 0.1667, 0.3333, 0.2172], ["Ga", 0.3333, 0.6667, 0.2172], ["Ga", 0.3333, 0.1667, 0.2172], ["Ga", 0.5, 0.5, 0.2172], ["Ga", 0.6667, 0.8333, 0.2172], ["Ga", 0.5, 0.0, 0.2172], ["Ga", 0.6667, 0.3333, 0.2172], ["Ga", 0.8333, 0.6667, 0.2172], ["Ga", 0.8333, 0.1667, 0.2172], ["N", 0.1667, 0.6667, 0.2306], ["N", 0.3333, 1.0, 0.2306], ["N", 0.1667, 0.1667, 0.2306], ["N", 0.3333, 0.5, 0.2306], ["N", 0.5, 0.8333, 0.2306], ["N", 0.5, 0.3333, 0.2306], ["N", 0.6667, 0.6667, 0.2306], ["N", 0.8333, 1.0, 0.2306], ["N", 0.6667, 0.1667, 0.2306], ["N", 0.8333, 0.5, 0.2306], ["N", 0.0, 0.8333, 0.2306], ["N", 1.0, 0.3333, 0.2306], ["H", 0.3333, 1.0, 0.252], ["H", 0.1667, 0.1667, 0.252], ["H", 0.3333, 0.5, 0.252], ["H", 0.5, 0.8333, 0.252], ["H", 0.6667, 0.6667, 0.252], ["H", 0.6667, 0.1667, 0.252], ["H", 0.8333, 0.5, 0.252], ["H", 0.0, 0.8333, 0.252], ["H", 1.0, 0.3333, 0.252], ["O", 0.9795, 0.9339, 0.9333], ["O", 0.0919, 0.8739, 0.7588], ["O", 0.8427, 0.2077, 0.9601], ["O", 0.7116, 0.8423, 0.9639], ["Si", 0.4554, 0.4589, 0.801], ["Si", 0.0973, 0.0941, 0.9396], ["Si", 0.8713, 0.8716, 0.8458], ["Si", 0.9999, 0.8092, 0.6372], ["O", 0.8775, 0.6066, 0.806], ["N", 0.5425, 0.5147, 0.7338], ["N", 0.0243, 0.5285, 0.624], ["Si", 0.9074, 0.8153, 0.9097], ["Si", 0.7333, 0.0911, 0.6942], ["O", 0.9919, 0.9383, 0.6223], ["O", 0.1205, 0.0686, 0.7916], ["O", 0.5378, 0.003, 0.6268], ["Si", 0.9348, 0.3975, 0.6884], ["Si", 0.9401, 0.5471, 0.7404], ["N", 0.2007, 0.6726, 0.911], ["N", 0.7962, 0.2469, 0.8577], ["O", 0.0482, 0.1311, 0.9685], ["N", 0.2449, 0.0651, 0.8406], ["N", 0.1788, 0.7632, 0.8105], ["N", 0.9515, 0.8804, 0.8776], ["O", 0.4027, 0.6036, 0.9137], ["Si", 0.0218, 0.6117, 0.8009], ["O", 0.8413, 0.1017, 0.7177], ["N", 0.7598, 0.3285, 0.914], ["N", 0.8054, 0.9852, 0.8448], ["O", 0.5767, 0.0313, 0.703], ["La", 0.5707, 0.5206, 0.878], ["O", 0.5878, 0.7744, 0.8742], ["O", 0.6242, 0.3659, 0.7083], ["N", 0.3033, 0.6692, 0.8582], ["O", 0.7831, 0.0574, 0.8924], ["O", 0.4455, 0.5159, 0.8314], ["O", 0.5288, 0.5844, 0.9599], ["N", 0.3077, 0.368, 0.6758], ["N", 0.3263, 0.6834, 0.6248], ["Si", 0.9468, 0.6384, 0.9493], ["N", 0.1611, 0.3205, 0.6254], ["O", 0.3202, 0.5409, 0.7203], ["Si", 0.1084, 0.7839, 0.6881], ["O", 0.6276, 0.1817, 0.8109], ["N", 0.5173, 0.7688, 0.7445], ["O", 0.0301, 0.0636, 0.6929], ["O", 0.5117, 0.1889, 0.8592], ["Si", 0.3156, 0.3588, 0.6397], ["N", 0.3364, 0.2945, 0.8762], ["O", 0.9806, 0.4974, 0.8819], ["N", 0.818, 0.6603, 0.9635], ["O", 0.051, 0.6891, 0.7212], ["O", 0.3536, 0.2383, 0.628], ["Si", 0.6655, 0.9817, 0.6357], ["O", 0.7201, 0.9852, 0.6674], ["O", 0.0448, 0.21, 0.8639], ["O", 0.5819, 0.4425, 0.9206], ["Si", 0.2554, 0.7557, 0.9424], ["O", 0.9834, 0.0317, 0.7481], ["N", 0.2466, 0.0057, 0.8896], ["N", 0.9884, 0.796, 0.6707], ["O", 0.5787, 0.2943, 0.7634], ["O", 0.0081, 0.8811, 0.831], ["Si", 0.306, 0.8809, 0.7902], ["O", 0.0484, 0.5302, 0.8268], ["Si", 0.1153, 0.9257, 0.8603], ["O", 0.573, 0.9887, 0.8539], ["Si", 0.7779, 0.6747, 0.8018], ["Si", 0.452, 0.5901, 0.7454], ["La", 0.5145, 0.743, 0.827], ["O", 0.8099, 0.0974, 0.6208], ["La", 0.4106, 0.8066, 0.7002], ["O", 0.3486, 0.9234, 0.9375], ["O", 0.3965, 0.53, 0.7778], ["O", 0.122, 0.2824, 0.7237], ["Si", 0.6251, 0.1547, 0.8447], ["Si", 0.2814, 0.5993, 0.8912], ["N", 0.2466, 0.9113, 0.7046], ["Si", 0.998, 0.941, 0.7728], ["Si", 0.0569, 0.6537, 0.894], ["N", 0.3349, 0.6849, 0.961], ["O", 0.8869, 0.4952, 0.6706], ["O", 0.7256, 0.3796, 0.6249], ["O", 0.145, 0.8056, 0.6236], ["Si", 0.6738, 0.9385, 0.8711], ["O", 0.7937, 0.5355, 0.7468], ["O", 0.6193, 0.8167, 0.6239], ["N", 0.8431, 0.8193, 0.7837], ["Si", 0.8795, 0.1475, 0.8639], ["Si", 0.8126, 0.3824, 0.8801], ["O", 0.1189, 0.1956, 0.9142], ["O", 0.5799, 0.0527, 0.7618], ["Si", 0.32, 0.0401, 0.922], ["La", 0.5613, 0.4942, 0.6842], ["Si", 0.5426, 0.1548, 0.7812], ["O", 0.4471, 0.8608, 0.7959], ["N", 0.6551, 0.302, 0.9612], ["Si", 0.6263, 0.4216, 0.7398], ["O", 0.7309, 0.4564, 0.8678], ["Si", 0.8705, 0.5028, 0.6367], ["Si", 0.3515, 0.1535, 0.8681], ["O", 0.1923, 0.4324, 0.8887], ["O", 0.093, 0.4233, 0.6835], ["Si", 0.4657, 0.6706, 0.6379], ["N", 0.9495, 0.491, 0.9583], ["O", 0.1055, 0.7505, 0.8638], ["N", 0.9612, 0.6939, 0.9152], ["N", 0.3665, 0.0563, 0.7908], ["Si", 0.4868, 0.8809, 0.7613], ["O", 0.3692, 0.2904, 0.8018], ["O", 0.7374, 0.7319, 0.9167], ["O", 0.9217, 0.4192, 0.7213], ["O", 0.2407, 0.0854, 0.9461], ["Si", 0.2165, 0.4017, 0.7006], ["Si", 0.1838, 0.2833, 0.8852], ["Si", 0.1745, 0.6695, 0.636], ["O", 0.7404, 0.7176, 0.8344], ["Si", 0.1888, 0.8538, 0.7366], ["Si", 0.8143, 0.3271, 0.9479], ["O", 0.8664, 0.654, 0.6247], ["Si", 0.1752, 0.6752, 0.8413], ["O", 0.1802, 0.7026, 0.6696], ["O", 0.1195, 0.758, 0.9609], ["Si", 0.2684, 0.121, 0.8066], ["Si", 0.9974, 0.1185, 0.7211], ["Si", 0.3731, 0.5635, 0.9474], ["N", 0.4662, 0.5208, 0.6279], ["O", 0.4923, 0.693, 0.6707], ["La", 0.0055, 0.1316, 0.6522], ["O", 0.4728, 0.1719, 0.9173], ["O", 0.2627, 0.4096, 0.9591], ["O", 0.6238, 0.5381, 0.7943], ["O", 0.0253, 0.5624, 0.769], ["N", 0.3098, 0.8387, 0.7552], ["Si", 0.6067, 0.3168, 0.9281], ["O", 0.8249, 0.2414, 0.6775], ["Si", 0.7005, 0.7036, 0.9503]]}, "structure_after_r2scan": {"lattice_angstrom": [[9.567, 5.524, 0.0], [-9.567, 5.524, 0.0], [0.0, 0.0, 47.822]], "sites_fractional": [["Ga", 0.0035, 0.4985, 0.5854], ["Ga", 0.1675, 0.8321, 0.5844], ["Ga", 0.9999, 0.992, 0.5855], ["Ga", 0.1622, 0.3301, 0.5873], ["Ga", 0.3296, 0.6641, 0.5854], ["Ga", 0.3338, 0.1766, 0.5908], ["Ga", 0.4931, 0.4982, 0.5896], ["Ga", 0.6617, 0.8278, 0.5844], ["Ga", 0.5002, 0.999, 0.5884], ["Ga", 0.6707, 0.3356, 0.5874], ["Ga", 0.8327, 0.6594, 0.5844], ["Ga", 0.8298, 0.1594, 0.5849], ["N", 0.1673, 0.6673, 0.5715], ["N", 0.335, 0.0054, 0.5762], ["N", 0.1646, 0.1605, 0.5734], ["N", 0.3306, 0.4982, 0.5724], ["N", 0.4981, 0.8334, 0.5724], ["N", 0.5031, 0.3367, 0.5749], ["N", 0.665, 0.6618, 0.5744], ["N", 0.8327, 0.9917, 0.5724], ["N", 0.6646, 0.1658, 0.5738], ["N", 0.8356, 0.4975, 0.5718], ["N", 0.9988, 0.8266, 0.572], ["N", 0.9947, 0.3278, 0.5729], ["Ga", 0.167, 0.6665, 0.5315], ["Ga", 0.3347, 0.0026, 0.5336], ["Ga", 0.1673, 0.1663, 0.5329], ["Ga", 0.3331, 0.4995, 0.5325], ["Ga", 0.499, 0.8336, 0.5321], ["Ga", 0.5002, 0.3341, 0.5337], ["Ga", 0.6653, 0.6649, 0.5326], ["Ga", 0.8338, 0.999, 0.5319], ["Ga", 0.666, 0.1669, 0.5328], ["Ga", 0.8335, 0.499, 0.5318], ["Ga", 0.9998, 0.8327, 0.5316], ["Ga", 0.0001, 0.3328, 0.5323], ["N", 0.0, 0.5, 0.519], ["N", 0.1667, 0.8333, 0.519], ["N", 0.0, 0.0, 0.519], ["N", 0.1667, 0.3333, 0.519], ["N", 0.3333, 0.6667, 0.519], ["N", 0.3333, 0.1667, 0.519], ["N", 0.5, 0.5, 0.519], ["N", 0.6667, 0.8333, 0.519], ["N", 0.5, 0.0, 0.519], ["N", 0.6667, 0.3333, 0.519], ["N", 0.8333, 0.6667, 0.519], ["N", 0.8333, 0.1667, 0.519], ["Ga", 0.0, 0.5, 0.4781], ["Ga", 0.1667, 0.8333, 0.4781], ["Ga", 0.0, 0.0, 0.4781], ["Ga", 0.1667, 0.3333, 0.4781], ["Ga", 0.3333, 0.6667, 0.4781], ["Ga", 0.3333, 0.1667, 0.4781], ["Ga", 0.5, 0.5, 0.4781], ["Ga", 0.6667, 0.8333, 0.4781], ["Ga", 0.5, 0.0, 0.4781], ["Ga", 0.6667, 0.3333, 0.4781], ["Ga", 0.8333, 0.6667, 0.4781], ["Ga", 0.8333, 0.1667, 0.4781], ["N", 0.1667, 0.6667, 0.4647], ["N", 0.3333, 1.0, 0.4647], ["N", 0.1667, 0.1667, 0.4647], ["N", 0.3333, 0.5, 0.4647], ["N", 0.5, 0.8333, 0.4647], ["N", 0.5, 0.3333, 0.4647], ["N", 0.6667, 0.6667, 0.4647], ["N", 0.8333, 1.0, 0.4647], ["N", 0.6667, 0.1667, 0.4647], ["N", 0.8333, 0.5, 0.4647], ["N", 0.0, 0.8333, 0.4647], ["N", 1.0, 0.3333, 0.4647], ["Ga", 0.1667, 0.6667, 0.4238], ["Ga", 0.3333, 1.0, 0.4238], ["Ga", 0.1667, 0.1667, 0.4238], ["Ga", 0.3333, 0.5, 0.4238], ["Ga", 0.5, 0.8333, 0.4238], ["Ga", 0.5, 0.3333, 0.4238], ["Ga", 0.6667, 0.6667, 0.4238], ["Ga", 0.8333, 1.0, 0.4238], ["Ga", 0.6667, 0.1667, 0.4238], ["Ga", 0.8333, 0.5, 0.4238], ["Ga", 0.0, 0.8333, 0.4238], ["Ga", 1.0, 0.3333, 0.4238], ["N", 0.0, 0.5, 0.4104], ["N", 0.1667, 0.8333, 0.4104], ["N", 0.0, 0.0, 0.4104], ["N", 0.1667, 0.3333, 0.4104], ["N", 0.3333, 0.6667, 0.4104], ["N", 0.3333, 0.1667, 0.4104], ["N", 0.5, 0.5, 0.4104], ["N", 0.6667, 0.8333, 0.4104], ["N", 0.5, 0.0, 0.4104], ["N", 0.6667, 0.3333, 0.4104], ["N", 0.8333, 0.6667, 0.4104], ["N", 0.8333, 0.1667, 0.4104], ["Ga", 0.0, 0.5, 0.3695], ["Ga", 0.1667, 0.8333, 0.3695], ["Ga", 0.0, 0.0, 0.3695], ["Ga", 0.1667, 0.3333, 0.3695], ["Ga", 0.3333, 0.6667, 0.3695], ["Ga", 0.3333, 0.1667, 0.3695], ["Ga", 0.5, 0.5, 0.3695], ["Ga", 0.6667, 0.8333, 0.3695], ["Ga", 0.5, 0.0, 0.3695], ["Ga", 0.6667, 0.3333, 0.3695], ["Ga", 0.8333, 0.6667, 0.3695], ["Ga", 0.8333, 0.1667, 0.3695], ["N", 0.1667, 0.6667, 0.3561], ["N", 0.3333, 1.0, 0.3561], ["N", 0.1667, 0.1667, 0.3561], ["N", 0.3333, 0.5, 0.3561], ["N", 0.5, 0.8333, 0.3561], ["N", 0.5, 0.3333, 0.3561], ["N", 0.6667, 0.6667, 0.3561], ["N", 0.8333, 1.0, 0.3561], ["N", 0.6667, 0.1667, 0.3561], ["N", 0.8333, 0.5, 0.3561], ["N", 0.0, 0.8333, 0.3561], ["N", 1.0, 0.3333, 0.3561], ["H", 0.3333, 1.0, 0.3348], ["H", 0.1667, 0.1667, 0.3348], ["H", 0.3333, 0.5, 0.3348], ["H", 0.5, 0.8333, 0.3348], ["H", 0.6667, 0.6667, 0.3348], ["H", 0.6667, 0.1667, 0.3348], ["H", 0.8333, 0.5, 0.3348], ["H", 0.0, 0.8333, 0.3348], ["H", 1.0, 0.3333, 0.3348], ["Ga", 0.9949, 0.4958, 0.998], ["Ga", 0.1573, 0.8258, 1.0], ["Ga", 0.0024, 0.0139, 0.0007], ["Ga", 0.1719, 0.3345, 0.9948], ["Ga", 0.33, 0.6698, 0.0008], ["Ga", 0.332, 0.1677, 0.0013], ["Ga", 0.5, 0.5098, 0.0007], ["Ga", 0.6725, 0.8391, 0.0011], ["Ga", 0.5065, 0.007, 0.0042], ["Ga", 0.6659, 0.3372, 0.999], ["Ga", 0.829, 0.6655, 0.0029], ["Ga", 0.8385, 0.1714, 0.9979], ["N", 0.1612, 0.6649, 0.014], ["N", 0.3312, 0.998, 0.0108], ["N", 0.176, 0.1755, 0.0145], ["N", 0.3339, 0.5051, 0.0137], ["N", 0.5024, 0.8381, 0.0133], ["N", 0.4973, 0.3377, 0.0118], ["N", 0.6649, 0.6693, 0.0154], ["N", 0.8348, 0.0074, 0.0141], ["N", 0.6705, 0.1709, 0.0142], ["N", 0.832, 0.4992, 0.0149], ["N", 0.0011, 0.8421, 0.0127], ["N", 0.008, 0.3363, 0.0116], ["Ga", 0.1649, 0.6648, 0.0543], ["Ga", 0.3321, 0.9994, 0.0545], ["Ga", 0.1679, 0.1694, 0.0546], ["Ga", 0.3324, 0.4994, 0.0538], ["Ga", 0.5004, 0.8327, 0.0545], ["Ga", 0.5006, 0.3349, 0.0538], ["Ga", 0.6661, 0.6666, 0.0552], ["Ga", 0.8335, 0.0019, 0.0543], ["Ga", 0.6694, 0.1685, 0.0546], ["Ga", 0.8338, 0.4993, 0.0545], ["Ga", 0.0001, 0.835, 0.0541], ["Ga", 0.0023, 0.3343, 0.0527], ["N", 0.0, 0.5, 0.0677], ["N", 0.1667, 0.8333, 0.0677], ["N", 0.0, 0.0, 0.0677], ["N", 0.1667, 0.3333, 0.0677], ["N", 0.3333, 0.6667, 0.0677], ["N", 0.3333, 0.1667, 0.0677], ["N", 0.5, 0.5, 0.0677], ["N", 0.6667, 0.8333, 0.0677], ["N", 0.5, 0.0, 0.0677], ["N", 0.6667, 0.3333, 0.0677], ["N", 0.8333, 0.6667, 0.0677], ["N", 0.8333, 0.1667, 0.0677], ["Ga", 0.0, 0.5, 0.1086], ["Ga", 0.1667, 0.8333, 0.1086], ["Ga", 0.0, 0.0, 0.1086], ["Ga", 0.1667, 0.3333, 0.1086], ["Ga", 0.3333, 0.6667, 0.1086], ["Ga", 0.3333, 0.1667, 0.1086], ["Ga", 0.5, 0.5, 0.1086], ["Ga", 0.6667, 0.8333, 0.1086], ["Ga", 0.5, 0.0, 0.1086], ["Ga", 0.6667, 0.3333, 0.1086], ["Ga", 0.8333, 0.6667, 0.1086], ["Ga", 0.8333, 0.1667, 0.1086], ["N", 0.1667, 0.6667, 0.122], ["N", 0.3333, 1.0, 0.122], ["N", 0.1667, 0.1667, 0.122], ["N", 0.3333, 0.5, 0.122], ["N", 0.5, 0.8333, 0.122], ["N", 0.5, 0.3333, 0.122], ["N", 0.6667, 0.6667, 0.122], ["N", 0.8333, 1.0, 0.122], ["N", 0.6667, 0.1667, 0.122], ["N", 0.8333, 0.5, 0.122], ["N", 0.0, 0.8333, 0.122], ["N", 1.0, 0.3333, 0.122], ["Ga", 0.1667, 0.6667, 0.1629], ["Ga", 0.3333, 1.0, 0.1629], ["Ga", 0.1667, 0.1667, 0.1629], ["Ga", 0.3333, 0.5, 0.1629], ["Ga", 0.5, 0.8333, 0.1629], ["Ga", 0.5, 0.3333, 0.1629], ["Ga", 0.6667, 0.6667, 0.1629], ["Ga", 0.8333, 1.0, 0.1629], ["Ga", 0.6667, 0.1667, 0.1629], ["Ga", 0.8333, 0.5, 0.1629], ["Ga", 0.0, 0.8333, 0.1629], ["Ga", 1.0, 0.3333, 0.1629], ["N", 0.0, 0.5, 0.1763], ["N", 0.1667, 0.8333, 0.1763], ["N", 0.0, 0.0, 0.1763], ["N", 0.1667, 0.3333, 0.1763], ["N", 0.3333, 0.6667, 0.1763], ["N", 0.3333, 0.1667, 0.1763], ["N", 0.5, 0.5, 0.1763], ["N", 0.6667, 0.8333, 0.1763], ["N", 0.5, 0.0, 0.1763], ["N", 0.6667, 0.3333, 0.1763], ["N", 0.8333, 0.6667, 0.1763], ["N", 0.8333, 0.1667, 0.1763], ["Ga", 0.0, 0.5, 0.2172], ["Ga", 0.1667, 0.8333, 0.2172], ["Ga", 0.0, 0.0, 0.2172], ["Ga", 0.1667, 0.3333, 0.2172], ["Ga", 0.3333, 0.6667, 0.2172], ["Ga", 0.3333, 0.1667, 0.2172], ["Ga", 0.5, 0.5, 0.2172], ["Ga", 0.6667, 0.8333, 0.2172], ["Ga", 0.5, 0.0, 0.2172], ["Ga", 0.6667, 0.3333, 0.2172], ["Ga", 0.8333, 0.6667, 0.2172], ["Ga", 0.8333, 0.1667, 0.2172], ["N", 0.1667, 0.6667, 0.2306], ["N", 0.3333, 1.0, 0.2306], ["N", 0.1667, 0.1667, 0.2306], ["N", 0.3333, 0.5, 0.2306], ["N", 0.5, 0.8333, 0.2306], ["N", 0.5, 0.3333, 0.2306], ["N", 0.6667, 0.6667, 0.2306], ["N", 0.8333, 1.0, 0.2306], ["N", 0.6667, 0.1667, 0.2306], ["N", 0.8333, 0.5, 0.2306], ["N", 0.0, 0.8333, 0.2306], ["N", 1.0, 0.3333, 0.2306], ["H", 0.3333, 1.0, 0.252], ["H", 0.1667, 0.1667, 0.252], ["H", 0.3333, 0.5, 0.252], ["H", 0.5, 0.8333, 0.252], ["H", 0.6667, 0.6667, 0.252], ["H", 0.6667, 0.1667, 0.252], ["H", 0.8333, 0.5, 0.252], ["H", 0.0, 0.8333, 0.252], ["H", 1.0, 0.3333, 0.252], ["O", 0.9823, 0.9245, 0.9351], ["O", 0.0821, 0.8581, 0.7618], ["O", 0.8381, 0.1999, 0.9607], ["O", 0.7107, 0.8369, 0.9644], ["Si", 0.4422, 0.4473, 0.8028], ["Si", 0.0941, 0.0874, 0.9406], ["Si", 0.8654, 0.8639, 0.8469], ["Si", 0.9942, 0.8063, 0.6385], ["O", 0.8632, 0.5922, 0.8076], ["N", 0.5277, 0.4966, 0.7365], ["N", 0.0195, 0.5263, 0.6247], ["Si", 0.905, 0.8102, 0.9106], ["Si", 0.7213, 0.0786, 0.6958], ["O", 0.9884, 0.9374, 0.6239], ["O", 0.1098, 0.0584, 0.7932], ["O", 0.531, 0.9988, 0.6268], ["Si", 0.9242, 0.3878, 0.6898], ["Si", 0.9278, 0.5349, 0.742], ["N", 0.1964, 0.6672, 0.912], ["N", 0.7883, 0.2382, 0.859], ["O", 0.0423, 0.1254, 0.9691], ["N", 0.2372, 0.0565, 0.8424], ["N", 0.1649, 0.7487, 0.8117], ["N", 0.9476, 0.8769, 0.8789], ["O", 0.3989, 0.5979, 0.9145], ["Si", 0.0078, 0.5974, 0.8025], ["O", 0.8266, 0.0806, 0.719], ["N", 0.7555, 0.3237, 0.9149], ["N", 0.7983, 0.9766, 0.8463], ["O", 0.5663, 0.0238, 0.7048], ["La", 0.5635, 0.5104, 0.8783], ["O", 0.5803, 0.7662, 0.876], ["O", 0.613, 0.3537, 0.7104], ["N", 0.2936, 0.6585, 0.8591], ["O", 0.7778, 0.049, 0.8939], ["O", 0.4331, 0.5049, 0.8332], ["O", 0.5253, 0.5815, 0.9608], ["N", 0.292, 0.3549, 0.6756], ["N", 0.3204, 0.6806, 0.6253], ["Si", 0.9409, 0.6298, 0.9497], ["N", 0.155, 0.3162, 0.6252], ["O", 0.3093, 0.523, 0.7213], ["Si", 0.0987, 0.775, 0.6896], ["O", 0.6154, 0.1685, 0.8129], ["N", 0.5027, 0.7519, 0.7465], ["O", 0.0096, 0.0416, 0.6922], ["O", 0.5047, 0.1823, 0.8615], ["Si", 0.3086, 0.3527, 0.6397], ["N", 0.3302, 0.2877, 0.8782], ["O", 0.9766, 0.4892, 0.8834], ["N", 0.8122, 0.6518, 0.9641], ["O", 0.0378, 0.6768, 0.7227], ["O", 0.3488, 0.2348, 0.6276], ["Si", 0.6567, 0.9756, 0.6364], ["O", 0.7049, 0.9758, 0.6682], ["O", 0.0383, 0.2054, 0.8653], ["O", 0.5779, 0.4383, 0.9225], ["Si", 0.2509, 0.7499, 0.9431], ["O", 0.9797, 0.0155, 0.7482], ["N", 0.2405, 0.9984, 0.8917], ["N", 0.9766, 0.7799, 0.6717], ["O", 0.5693, 0.2802, 0.7654], ["O", 0.0008, 0.8686, 0.8325], ["Si", 0.291, 0.8668, 0.7914], ["O", 0.0347, 0.5162, 0.8284], ["Si", 0.1082, 0.916, 0.8615], ["O", 0.5645, 0.9802, 0.8562], ["Si", 0.7674, 0.6649, 0.8037], ["Si", 0.4373, 0.5739, 0.7473], ["La", 0.5078, 0.7337, 0.8284], ["O", 0.8018, 0.0913, 0.6215], ["La", 0.3991, 0.7987, 0.7028], ["O", 0.3435, 0.9189, 0.9401], ["O", 0.3796, 0.5143, 0.7796], ["O", 0.1061, 0.2628, 0.7227], ["Si", 0.6158, 0.1453, 0.8466], ["Si", 0.2752, 0.5916, 0.8921], ["N", 0.2332, 0.9019, 0.7067], ["Si", 0.9882, 0.9288, 0.7745], ["Si", 0.0516, 0.6462, 0.8949], ["N", 0.3295, 0.6778, 0.9617], ["O", 0.8764, 0.4826, 0.6712], ["O", 0.7232, 0.3756, 0.6247], ["O", 0.1406, 0.8034, 0.6245], ["Si", 0.667, 0.9301, 0.8726], ["O", 0.7815, 0.5228, 0.7487], ["O", 0.6118, 0.811, 0.6246], ["N", 0.8328, 0.8105, 0.7859], ["Si", 0.8724, 0.1393, 0.865], ["Si", 0.8084, 0.3754, 0.8808], ["O", 0.1107, 0.186, 0.9153], ["O", 0.5675, 0.0359, 0.7641], ["Si", 0.3167, 0.0351, 0.9236], ["La", 0.5443, 0.4801, 0.6874], ["Si", 0.5306, 0.1393, 0.7831], ["O", 0.4307, 0.8435, 0.7978], ["N", 0.6507, 0.2931, 0.9621], ["Si", 0.6145, 0.4068, 0.7421], ["O", 0.7281, 0.4514, 0.8691], ["Si", 0.8651, 0.4992, 0.6375], ["Si", 0.3433, 0.1459, 0.8697], ["O", 0.1851, 0.4243, 0.8917], ["O", 0.0828, 0.4148, 0.6844], ["Si", 0.4574, 0.6646, 0.639], ["N", 0.9448, 0.4833, 0.9592], ["O", 0.0995, 0.7426, 0.8651], ["N", 0.9553, 0.6858, 0.9159], ["N", 0.354, 0.0426, 0.7923], ["Si", 0.4727, 0.8642, 0.7634], ["O", 0.3608, 0.2791, 0.8037], ["O", 0.7349, 0.7284, 0.9174], ["O", 0.9098, 0.4076, 0.7226], ["O", 0.2415, 0.0857, 0.9488], ["Si", 0.204, 0.3879, 0.7011], ["Si", 0.1769, 0.2759, 0.8865], ["Si", 0.1691, 0.6664, 0.6371], ["O", 0.7328, 0.7074, 0.8367], ["Si", 0.176, 0.8405, 0.7385], ["Si", 0.8098, 0.3192, 0.9482], ["O", 0.8616, 0.6508, 0.625], ["Si", 0.164, 0.6618, 0.8422], ["O", 0.1734, 0.6962, 0.6708], ["O", 0.1134, 0.7497, 0.9618], ["Si", 0.2582, 0.1097, 0.8081], ["Si", 0.9832, 0.097, 0.7211], ["Si", 0.3687, 0.5575, 0.9477], ["N", 0.4589, 0.516, 0.6285], ["O", 0.4781, 0.6857, 0.6718], ["La", 0.9971, 0.1411, 0.6545], ["O", 0.4692, 0.166, 0.919], ["O", 0.2622, 0.4036, 0.9601], ["O", 0.6111, 0.5306, 0.7962], ["O", 0.0116, 0.5473, 0.7706], ["N", 0.2973, 0.8235, 0.7565], ["Si", 0.603, 0.312, 0.929], ["O", 0.8175, 0.2295, 0.6794], ["Si", 0.6967, 0.6974, 0.9506]]}, "definitions": "The barrier for holes is the channel's valence edge less the insulator's, and that for electrons is the insulator's conduction edge less the channel's. By our own rule, the glass's valence edge passes over one filled level for every 20 anions, which in oxides usually puts it 0.2 to 0.7 eV under the highest, and with nitrogen can put it further. Its conduction edge passes over up to as many empty levels that are spread over fewer than ten atoms.", "run_times": ["r²SCAN and HSE06 on the channel's crystal (4 atoms): 11 s on 16 vCPUs (Intel Xeon).", "melt, quench and vibrations of the glass with PET-MAD, 6 runs (116 atoms): 2,713 to 3,152 s each on 4 vCPUs (AMD EPYC).", "r²SCAN relaxation of the glass in the DFT code, 6 runs (116 atoms): 167 to 418 s each on 16 vCPUs (AMD EPYC, Intel Xeon).", "levels of the glass in the DFT code, once with HSE06 and twice with dielectric-dependent PBE0, 6 runs (116 atoms): 195 to 285 s each on 16 vCPUs (AMD EPYC).", "melt and quench of the insulator on the channel with PET-MAD, 10 runs (305 atoms): 1,014 to 4,996 s each on 16 vCPUs (AMD EPYC, Intel Xeon).", "r²SCAN relaxation of the stack in the DFT code, 10 runs (395 atoms): 495 to 1,679 s each on 16 vCPUs (AMD EPYC, Intel Xeon)."]}